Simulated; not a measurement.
{"formula": "YSF", "space_group": "R-3m", "property": "band gap under pressure", "method": {"name": "r²SCAN, from cells of slightly less and more volume with the shape and atoms relaxed, at 0 K", "program": "dft", "known_error": "In our tests of r²SCAN on nine mostly stiff crystals without moments, the gap's dE/d ln V was on average 1.0 eV from the measured one and its dE/dP 7 meV per GPa, though a soft crystal's error per GPa can be many times that."}, "notes": ["The remaining notes are on the crystal's structure and ground state.", "The gap in r²SCAN is typically 20 to 30% too narrow, by our tests."], "caution": "The crystal's structure or ground state is in some doubt; see the notes after the results.", "values": {"gap_slope_with_pressure_meV_per_GPa": -20.2, "gap_slope_with_log_volume_eV": 1.67, "least_direct_gap_slope_with_log_volume_eV": 1.45, "hydrostatic_bulk_modulus_GPa": 82.5}, "structure": {"cell": {"a": 3.998, "c": 25.362}, "sites": [["Y", "3a", 0, 0, 0], ["Y", "3b", 0, 0, 0.5], ["S", "6c", 0, 0, 0.1088], ["F", "6c", 0, 0, 0.3198]], "relaxed_in": "r²SCAN", "starting_structure": "a calculated one from the Open Quantum Materials Database"}, "ground_state": {"method": "r²SCAN", "program": "dft", "energy_above_hull_meV_per_atom": 32, "band_gap_eV": 2.79, "magnetic_order": "none"}, "notes_on_the_results": {"notes": ["With 2% less and more volume (steps of 0.02 in ln V), and the shape and atoms relaxed, the pressure changes by +1.72 and −1.58 GPa, which is a bulk modulus of 82.5 GPa. Each 1% of volume changes a by 0.35% and c by 0.31%.", "The r²SCAN gap changes by −34 meV when squeezed and by +32 meV when stretched, so dE/d ln V is 1.67 eV and dE/dP is −20.2 meV per GPa.", "The least direct gap changes by −30 meV when squeezed and by +28 meV when stretched, so its dE/d ln V is 1.45 eV and its dE/dP is −17.6 meV per GPa.", "The remaining notes are on the crystal's structure and ground state.", "The crystal lies 32 meV per atom above another structure of this formula, one from the Materials Project in space group P4/nmm."]}, "run_times": {"this_property": ["r²SCAN relaxation in a fixed cell, 5 runs (6 atoms, 392 k-points): from 8 s (1 step) to 16 s (4 steps) on 4 vCPUs (Intel Xeon), summing to 66 s.", "r²SCAN single point with band energies, 3 runs (6 atoms, 100 k-points): from 6 s (bands at 28 k-points) to 6 s (bands at 39 k-points) on 4 vCPUs (Intel Xeon), summing to 18 s.", "Together these used 5.6 vCPU-minutes."]}}